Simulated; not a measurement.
{"formula": "Mg2Ti3O8", "space_group": "P6_3mc", "property": "vacancy", "of": {"defect": "Mg vacancy", "site": ["Mg", "2b", "1/3", "2/3", 0], "charge": 0}, "method": {"name": "r²SCAN supercell, relaxed in a fixed cell", "program": "dft", "known_error": "In 25 pure metals the vacancy's energy was 0.3 eV from the measured one on average and up to 1.1 eV off, and five vacancies other than O's in compounds with a gap were 0.2 to 1.1 eV too low; no alloy or metallic compound was checked, and of magnetic compounds only two oxides, whose O vacancies were 0.3 and 0.9 eV too high."}, "notes": ["It is in a supercell of 78 atoms that repeats every 10.2 Å.", "In the compound the chemical potential of Mg is at most its element's, and wherever it is lower, the vacancy costs less by as much.", "Only the neutral defect was calculated, though in a crystal with a gap a charged one may cost less.", "An element's sites are numbered in the order in which the structure lists them.", "The remaining notes are on the crystal's structure and ground state.", "In a wide-gap oxide of Ti, V, Nb, Ta, Mo or W, the gap in r²SCAN is typically 0 to 15% below the measured edge of absorption, by our tests."], "caution": "Some of these results are doubtful; see the notes after them.", "values": {"formation_energy_with_its_atom_put_in_its_element_eV": 9.61, "the_same_with_no_atom_moved_eV": 10.05, "element_as": "hcp Mg (space group P6_3/mmc)", "change_of_net_moment_muB": 2.0}, "structure": {"cell": {"a": 5.915, "c": 9.341}, "sites": [["Mg", "2b", "1/3", "2/3", 0], ["Mg", "2b", "1/3", "2/3", 0.3931], ["Ti", "6c", 0.1628, 0.8372, 0.6726], ["O", "2a", 0, 0, 0.0649], ["O", "2b", "1/3", "2/3", 0.7856], ["O", "6c", 0.1634, 0.8366, 0.2713], ["O", "6c", 0.4811, 0.5189, 0.5503]], "relaxed_in": "r²SCAN", "starting_structure": "a calculated one from the Materials Project"}, "ground_state": {"method": "r²SCAN", "program": "dft", "energy_above_hull_meV_per_atom": 48, "magnetic_order": "none"}, "notes_on_the_results": {"notes": ["Those differ slightly, which adds to the error of any difference between the runs, and can by itself fail a check.", "Of the sites that DFT relaxed, the cheapest is Mg1.", "Relaxing moves the nearest atoms: 4 O by 0.09 Å outwards on average.", "The crystal's gap in r²SCAN is 3.17 eV, and the vacancy leaves 1.0 electrons in it, about 0.4 eV above the valence band, and 2.0 empty states in it, about 0.5 eV above the valence band.", "Many real oxides, nitrides and halides trap a hole on one or two anions beside a cation's vacancy, and a functional without exact exchange tends to spread it. So such a vacancy's empty levels may lie much deeper in the gap, and nothing here shows that it is a shallow acceptor.", "The vacancy is set against the supercell relaxed without it, which lies 0.08 eV under the undistorted crystal. A learned potential (PET-OMat) gave DFT its first guesses, and found no other low minimum by pushing the atoms around this vacancy. Five further starting structures for DFT had a new bond between two of the vacancy's anions. Those gave no clearly lower form. Also relaxed: Mg1 from a starting structure with bonded anions, 0.35 eV higher (its largest move is O's 0.99 Å, its shortest new contact is O–O at 1.42 Å and its highest filled level lies about 1.2 eV above the valence band); Mg2 from a starting structure with bonded anions, 0.36 eV higher (its largest move is O's 0.95 Å, its shortest new contact is O–O at 1.42 Å and its highest filled level lies about 0.8 eV above the valence band); Mg2 from a starting structure with bonded anions, 0.50 eV higher (its largest move is O's 0.87 Å, its shortest new contact is O–O at 1.42 Å and its highest filled level lies about 0.6 eV above the valence band); Mg1 from a starting structure with bonded anions, 0.67 eV higher; Mg2 from its first guess, 0.72 eV higher; Mg2 from a starting structure with bonded anions, 0.87 eV higher.", "The remaining notes are on the crystal's structure and ground state.", "Learned potentials relaxed some other structures of this formula and put them higher, and DFT didn't calculate them, so one may still be lower."]}, "run_times": {"this_property": ["The learned potential PET-OMat, relaxations of a supercell with a vacancy (77 atoms, 2 defect positions): 70 s on 16 vCPUs (AMD EPYC).", "r²SCAN relaxation in a fixed cell, 10 runs (2×2×2 k-mesh): from 16 s (77 atoms, 5 steps) to 62 s (77 atoms, 13 steps) on 16 vCPUs (AMD EPYC), summing to 6.8 min.", "r²SCAN single point, 21 runs: from 18 s to 78 s (both of those: 77 atoms, 2×2×2 k-mesh, spin-polarised) on 16 vCPUs (AMD EPYC), summing to 11 min.", "r²SCAN single point, 2 runs (26 atoms): 6 s (24 k-points) and 13 s (75 k-points) on 4 vCPUs (Intel Xeon 6975P-C).", "r²SCAN single point (77 atoms, 2×2×2 k-mesh, spin-polarised): 1.8 min on 16 vCPUs (AMD EPYC).", "Together these used 5.5 vCPU-hours.", "Its runs, timed or not, include those on the perfect crystal, but not any shared ones behind its element's energy."]}}